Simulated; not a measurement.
{"formula": "Cd3(AsO4)2", "space_group": "P2_1/c", "property": "point defect", "of": {"defect": "Li on Cd's site", "site": ["Cd", "4e", 0.356, 0.692, 0.6305]}, "method": {"name": "HSE06 supercell at one k-point, with the atoms held where r²SCAN left them after a search in PBEsol, and corrected for its size", "program": "VASP 6.6.1, with our DFT code for the band gap and the permittivities, and pydefect 0.10.1 for the correction", "known_error": "Only two deep acceptors' levels were checked, which were 0.06 and 0.13 eV deeper than measured; it binds localised holes less deeply than our study in r²SCAN, by up to 2 eV in the widest gaps."}, "notes": ["Charges from +1 to −1 were calculated, in a supercell of 104 atoms whose images lie 10.6 Å apart. There, at one mean-value k-point, away from Γ, VASP relaxed twelve defect structures with PBEsol, and then, with r²SCAN, the best at each charge that the defect held. A relaxation stops, often at its first step in the second functional, once it is predicted to gain under 4 meV more in the first or 8 meV in the second, and that gain is counted. One that runs out of steps may have up to 50 meV left. The size correction (after Kumagai and Oba) uses a static permittivity of 10.3 to 11.6 by axis. Of three sites it is on the one that is lowest at a charge of −1, by 0.05 and 0.07 eV in PBEsol. Its other charges were started only there, and on another site its levels may differ.", "This Li has no valence electron left to give once the defect's charge is −1, so at +1 the further holes are on the host's atoms. Only the nearest neighbours are listed, so longer bonds may be left out.", "The remaining notes are on the crystal's structure and ground state.", "The gap of an oxide of Zn, Cd, In or tetravalent Sn in r²SCAN is often half the real one."], "caution": "Some of these results are doubtful; see the notes after them.", "structure": {"cell": {"a": 9.283, "b": 12.048, "c": 6.634, "beta": 98.36}, "sites": [["Cd", "4e", 0.0513, 0.1165, 0.1557], ["Cd", "4e", 0.2817, 0.0809, 0.666], ["Cd", "4e", 0.356, 0.692, 0.6305], ["As", "4e", 0.082, 0.6366, 0.8922], ["As", "4e", 0.3931, 0.0877, 0.187], ["O", "4e", 0.0764, 0.2043, 0.5972], ["O", "4e", 0.0787, 0.5669, 0.6697], ["O", "4e", 0.1204, 0.5624, 0.1089], ["O", "4e", 0.2115, 0.7345, 0.8759], ["O", "4e", 0.2644, 0.0761, 0.9812], ["O", "4e", 0.2921, 0.1341, 0.3617], ["O", "4e", 0.47, 0.5383, 0.7518], ["O", "4e", 0.477, 0.6813, 0.3457]], "relaxed_in": "r²SCAN", "starting_structure": "a measured one from the Crystallography Open Database"}, "values": {"host_band_gap_eV": 3.5, "stable_charges": [1, 0, -1], "transition_levels": [{"charges": "+1/0", "above_valence_band_eV": 0.52, "below_conduction_band_eV": 2.99}, {"charges": "0/-1", "above_valence_band_eV": 0.7, "below_conduction_band_eV": 2.8}]}, "ground_state": {"method": "r²SCAN", "program": "our DFT code", "energy_above_hull_meV_per_atom": 0, "magnetic_order": "none"}, "notes_on_the_results": {"notes": ["VASP then ran HSE06 on three of the defect's structures and on the perfect cell, with the atoms held. Those are the states that were stable in r²SCAN or might become so, and the hybrid hasn't tested any other charge. The valence-band top is the perfect cell's highest level, moved by r²SCAN's step from its k-point to the true top, and the gap of 3.5 eV is HSE06's by our DFT code.", "As the Fermi level rises through the gap, the defect's charge goes from +1 to 0, then −1. (+1/0) lies 0.52 eV above the valence-band top and 2.99 eV below the conduction-band bottom. (0/−1) lies 0.70 eV above the valence-band top and 2.80 eV below the conduction-band bottom.", "Counting from the valence-band top, the study from r²SCAN's energies, in the same gap, has (+1/0) unsettled at 0.03 eV; (0/−1) at 1.16 eV. That study's energy at a charge of 0 isn't plain r²SCAN's, whose self-interaction tends to spread a carrier. The trapped hole's energy is taken from its orbital, as calculated in the same structure without that carrier.", "At a charge of −1, it has 5 O at 2.01 to 2.31 Å, where Cd had 5 O at 2.19 to 2.34 Å. At a charge of 0, with one unpaired electron and 90% of the atoms' spin on two O, it has 5 O at 2.02 to 2.42 Å, where Cd had 5 O at 2.19 to 2.34 Å. At a charge of +1, it has 4 O at 1.92 to 1.98 Å, where Cd had 5 O at 2.19 to 2.34 Å (of which 1 O is now 2.89 Å away), and lies 0.8 Å off the site, and 2 O atoms have moved 1.0 to 1.1 Å off their sites, and two O have formed a bond of 1.52 Å.", "At a charge of +1, HSE06 leaves a force of 1.4 eV/Å, net of any in the perfect cell, on an atom, so that state might gain up to some tenths of an eV by relaxing. With self-interaction taken out, the study in r²SCAN traps a hole 1.16 eV from the valence-band top, at a charge of 0. Methods can differ by half an eV or more on such a carrier, even on one structure.", "The charge 0 is stable by only 0.09 eV, which is within this method's error, so it may not be stable at all. In the study in r²SCAN, the last hole at a charge of +1 is bound hardly more deeply, if at all, than one that traps itself in the perfect crystal, which gains 0.92 eV with its self-interaction avoided. So it may belong or pass to the host, and that charge may not be stable. HSE06 often makes so wide a gap too narrow, by a few tenths of an eV or, in the widest, by over 2 eV, so levels may lie further from one edge or both than is given, and one just inside the true gap may be missed."]}, "run_times": {"this_property": ["Our DFT code, r²SCAN single point (52 atoms, 12 k-points): 28 s on 4 vCPUs (AMD EPYC).", "Our DFT code, HSE06 single point with band energies (52 atoms, 12 k-points, bands at 1 k-point): 5.1 min on 32 vCPUs (AMD EPYC).", "Our DFT code, r²SCAN single point with band energies (52 atoms, 45 k-points, bands at 4 k-points): 31 s on 16 vCPUs (AMD EPYC).", "Our DFT code, r²SCAN DFPT Γ-point phonons, permittivity and Born charges with their ground state (52 atoms, 24 k-points, further k-points of its own for the field's response): 10 min on 16 vCPUs (AMD EPYC).", "pydefect, finite-size charge corrections, 22 runs: 2 to 7 s each on 4 vCPUs (AMD EPYC), summing to 68 s.", "Its runs, timed or not, include those on the perfect crystal, and the semilocal search for the defect's structures."]}}